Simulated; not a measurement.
{"material": "amorphous Zr₀.₉Sn₀.₁O₂ on 4H-SiC", "family": "amorphous insulators on GaN and silicon carbide", "design": {"channel": "4H-SiC", "host": "Zr", "guest": "Sn", "share": 0.1, "nitrogen": 0}, "what": "one periodic stack of amorphous Zr₀.₉Sn₀.₁O₂ and 4H-SiC(0001), with two interfaces", "formula": "Sn3Zr28C120H24O74Si120", "method": "Quenched from the melt with the learned potential PET-MAD, and partly relaxed in r²SCAN with the channel's inner planes held. The barriers use this stack's line-up, HSE06 edges for the channel, and dielectric-dependent PBE0 edges for the vibrating glass. The channel is two mirrored halves, whose backs are capped with hydrogen and face each other across a gap.", "check_against_measurements": {"summary": "Barriers for holes were compared with 18 photoemission values from three groups, mostly of simple oxides on GaN. A change of insulator within one group's values was 0.63 eV off, against 1.03 eV for predicting no change, but among the metal oxides alone it was hardly better than predicting no change. Barriers for electrons failed the same check (1.6 eV off, no better than no change), and oxynitrides, the interface's own dipole and the other properties are unchecked.", "properties": {"barrier for holes": {"bar": "missed, with an error in a change of 0.63 eV, where 0.5 was allowed and predicting no change gives 1.03", "least_change_taken_as_resolved": "0.65 eV"}}, "failed": {"barrier for electrons": "an error in a change of 1.63 eV, against a bar of 0.50 and 1.60 for predicting no change"}}, "known_limit": "Against 12 measured cases on GaN and SiC, ten of this method's conduction edges were within about 0.8 eV, as often high as low. MgO's was about 3 eV too low, and that of an oxide of Al and Ti 1.5 eV too high. So a change in the barrier for electrons between insulators was no better than predicting none.", "caveats": ["By our own rule, a cell is partly crystallised if its cations' strongest Bragg peak is over half a perfect crystal's. Glassy ones have 0.15 to 0.4 of it, and some lie between.", "The hybrid's gaps of these glasses can miss those of real films by about 2 eV either way. Silica's is 9.9 eV against a measured 8.9 (Afanas'ev and Stesmans, 2000), and MgO's barriers on GaN are 2.3 eV for holes and 0.1 for electrons, against a measured 1.2 and 2.8 (Supardan and colleagues, 2019)."], "quench_ps": 13.8, "partly_crystallised": false, "strongest_bragg_peak_of_the_cations": 0.351, "barriers_ev": {"electrons": 0.552, "holes": 1.462}, "r2scan_gap_at_one_k_point_ev": 0.045, "largest_force_left_ev_angstrom": 0.462, "structure_from_learned_potential": {"lattice_angstrom": [[9.228, 5.328, 0.0], [-9.228, 5.328, 0.0], [0.0, 0.0, 43.846]], "sites_fractional": [["Si", 0.0045, 0.5087, 0.6253], ["Si", 0.1695, 0.839, 0.6258], ["Si", 0.0019, 0.0051, 0.626], ["Si", 0.1716, 0.3386, 0.6257], ["Si", 0.3366, 0.6708, 0.6252], ["Si", 0.3399, 0.1715, 0.6262], ["Si", 0.5033, 0.504, 0.6245], ["Si", 0.6632, 0.8327, 0.6254], ["Si", 0.5013, 0.0032, 0.6266], ["Si", 0.6736, 0.3406, 0.625], ["Si", 0.8341, 0.6723, 0.6255], ["Si", 0.8399, 0.1784, 0.6289], ["C", 0.1704, 0.6722, 0.6106], ["C", 0.3365, 0.0047, 0.6106], ["C", 0.1705, 0.1697, 0.6113], ["C", 0.3364, 0.5034, 0.6103], ["C", 0.5015, 0.8376, 0.6103], ["C", 0.5047, 0.3376, 0.6104], ["C", 0.6676, 0.6699, 0.6096], ["C", 0.8335, 0.0054, 0.6125], ["C", 0.671, 0.1711, 0.6121], ["C", 0.8371, 0.5066, 0.6102], ["C", 0.0019, 0.8385, 0.6109], ["C", 0.004, 0.3394, 0.6111], ["Si", 0.1673, 0.6676, 0.568], ["Si", 0.3338, 0.0008, 0.5682], ["Si", 0.1673, 0.1667, 0.5683], ["Si", 0.3336, 0.5005, 0.5678], ["Si", 0.5002, 0.8342, 0.5679], ["Si", 0.5007, 0.3338, 0.5679], ["Si", 0.6667, 0.6671, 0.5676], ["Si", 0.8331, 0.0014, 0.5689], ["Si", 0.6677, 0.167, 0.5687], ["Si", 0.8339, 0.5012, 0.5678], ["Si", 0.0003, 0.8344, 0.5682], ["Si", 0.0003, 0.334, 0.5684], ["C", 0.1667, 0.5, 0.5534], ["C", 0.3333, 0.8333, 0.5534], ["C", 0.1667, 1.0, 0.5534], ["C", 0.3333, 0.3333, 0.5534], ["C", 0.5, 0.6667, 0.5534], ["C", 0.5, 0.1667, 0.5534], ["C", 0.6667, 0.5, 0.5534], ["C", 0.8333, 0.8333, 0.5534], ["C", 0.6667, 1.0, 0.5534], ["C", 0.8333, 0.3333, 0.5534], ["C", 0.0, 0.6667, 0.5534], ["C", 0.0, 0.1667, 0.5534], ["Si", 0.1667, 0.5, 0.5102], ["Si", 0.3333, 0.8333, 0.5102], ["Si", 0.1667, 1.0, 0.5102], ["Si", 0.3333, 0.3333, 0.5102], ["Si", 0.5, 0.6667, 0.5102], ["Si", 0.5, 0.1667, 0.5102], ["Si", 0.6667, 0.5, 0.5102], ["Si", 0.8333, 0.8333, 0.5102], ["Si", 0.6667, 1.0, 0.5102], ["Si", 0.8333, 0.3333, 0.5102], ["Si", 0.0, 0.6667, 0.5102], ["Si", 0.0, 0.1667, 0.5102], ["C", 0.1667, 0.6667, 0.4958], ["C", 0.3333, 0.0, 0.4958], ["C", 0.1667, 0.1667, 0.4958], ["C", 0.3333, 0.5, 0.4958], ["C", 0.5, 0.8333, 0.4958], ["C", 0.5, 0.3333, 0.4958], ["C", 0.6667, 0.6667, 0.4958], ["C", 0.8333, 0.0, 0.4958], ["C", 0.6667, 0.1667, 0.4958], ["C", 0.8333, 0.5, 0.4958], ["C", 0.0, 0.8333, 0.4958], ["C", 0.0, 0.3333, 0.4958], ["Si", 0.1667, 0.6667, 0.4527], ["Si", 0.3333, 0.0, 0.4527], ["Si", 0.1667, 0.1667, 0.4527], ["Si", 0.3333, 0.5, 0.4527], ["Si", 0.5, 0.8333, 0.4527], ["Si", 0.5, 0.3333, 0.4527], ["Si", 0.6667, 0.6667, 0.4527], ["Si", 0.8333, 0.0, 0.4527], ["Si", 0.6667, 0.1667, 0.4527], ["Si", 0.8333, 0.5, 0.4527], ["Si", 0.0, 0.8333, 0.4527], ["Si", 0.0, 0.3333, 0.4527], ["C", 1.0, 0.5, 0.4385], ["C", 0.1667, 0.8333, 0.4385], ["C", 0.0, 0.0, 0.4385], ["C", 0.1667, 0.3333, 0.4385], ["C", 0.3333, 0.6667, 0.4385], ["C", 0.3333, 0.1667, 0.4385], ["C", 0.5, 0.5, 0.4385], ["C", 0.6667, 0.8333, 0.4385], ["C", 0.5, 1.0, 0.4385], ["C", 0.6667, 0.3333, 0.4385], ["C", 0.8333, 0.6667, 0.4385], ["C", 0.8333, 0.1667, 0.4385], ["Si", 1.0, 0.5, 0.3953], ["Si", 0.1667, 0.8333, 0.3953], ["Si", 0.0, 0.0, 0.3953], ["Si", 0.1667, 0.3333, 0.3953], ["Si", 0.3333, 0.6667, 0.3953], ["Si", 0.3333, 0.1667, 0.3953], ["Si", 0.5, 0.5, 0.3953], ["Si", 0.6667, 0.8333, 0.3953], ["Si", 0.5, 1.0, 0.3953], ["Si", 0.6667, 0.3333, 0.3953], ["Si", 0.8333, 0.6667, 0.3953], ["Si", 0.8333, 0.1667, 0.3953], ["C", 0.1667, 0.6667, 0.3809], ["C", 0.3333, 0.0, 0.3809], ["C", 0.1667, 0.1667, 0.3809], ["C", 0.3333, 0.5, 0.3809], ["C", 0.5, 0.8333, 0.3809], ["C", 0.5, 0.3333, 0.3809], ["C", 0.6667, 0.6667, 0.3809], ["C", 0.8333, 0.0, 0.3809], ["C", 0.6667, 0.1667, 0.3809], ["C", 0.8333, 0.5, 0.3809], ["C", 0.0, 0.8333, 0.3809], ["C", 0.0, 0.3333, 0.3809], ["H", 0.1667, 0.6667, 0.3565], ["H", 0.3333, 0.0, 0.3565], ["H", 0.1667, 0.1667, 0.3565], ["H", 0.3333, 0.5, 0.3565], ["H", 0.5, 0.8333, 0.3565], ["H", 0.5, 0.3333, 0.3565], ["H", 0.6667, 0.6667, 0.3565], ["H", 0.8333, 0.0, 0.3565], ["H", 0.6667, 0.1667, 0.3565], ["H", 0.8333, 0.5, 0.3565], ["H", 0.0, 0.8333, 0.3565], ["H", 0.0, 0.3333, 0.3565], ["Si", 0.9952, 0.4986, 0.9993], ["Si", 0.1657, 0.8338, 0.9993], ["Si", 0.003, 0.0031, 0.9985], ["Si", 0.1628, 0.3364, 0.9978], ["Si", 0.3335, 0.6695, 0.9995], ["Si", 0.335, 0.172, 0.9998], ["Si", 0.4975, 0.5032, 0.0009], ["Si", 0.6681, 0.8364, 0.9996], ["Si", 0.5001, 0.0024, 0.9995], ["Si", 0.6652, 0.338, 0.9995], ["Si", 0.8368, 0.6691, 0.9987], ["Si", 0.8311, 0.1676, 0.0005], ["C", 0.1644, 0.6659, 0.0138], ["C", 0.333, 0.0023, 0.014], ["C", 0.1675, 0.1717, 0.0138], ["C", 0.3298, 0.5014, 0.0143], ["C", 0.4998, 0.8351, 0.0146], ["C", 0.4997, 0.3367, 0.0152], ["C", 0.6683, 0.6691, 0.0138], ["C", 0.8352, 0.0025, 0.0144], ["C", 0.6654, 0.1702, 0.0144], ["C", 0.8323, 0.5016, 0.0147], ["C", 0.0002, 0.8355, 0.0144], ["C", 0.9978, 0.3344, 0.0145], ["Si", 0.166, 0.6664, 0.0568], ["Si", 0.3331, 0.0003, 0.0568], ["Si", 0.1667, 0.1678, 0.0566], ["Si", 0.3321, 0.4998, 0.057], ["Si", 0.4999, 0.8336, 0.0571], ["Si", 0.4999, 0.3336, 0.0574], ["Si", 0.6675, 0.6673, 0.0568], ["Si", 0.8341, 0.0004, 0.057], ["Si", 0.6664, 0.1674, 0.0571], ["Si", 0.8333, 0.5003, 0.0571], ["Si", 1.0, 0.8338, 0.0568], ["Si", 0.9999, 0.3335, 0.057], ["C", 0.1667, 0.5, 0.0717], ["C", 0.3333, 0.8333, 0.0717], ["C", 0.1667, 1.0, 0.0717], ["C", 0.3333, 0.3333, 0.0717], ["C", 0.5, 0.6667, 0.0717], ["C", 0.5, 0.1667, 0.0717], ["C", 0.6667, 0.5, 0.0717], ["C", 0.8333, 0.8333, 0.0717], ["C", 0.6667, 1.0, 0.0717], ["C", 0.8333, 0.3333, 0.0717], ["C", 0.0, 0.6667, 0.0717], ["C", 0.0, 0.1667, 0.0717], ["Si", 0.1667, 0.5, 0.1148], ["Si", 0.3333, 0.8333, 0.1148], ["Si", 0.1667, 1.0, 0.1148], ["Si", 0.3333, 0.3333, 0.1148], ["Si", 0.5, 0.6667, 0.1148], ["Si", 0.5, 0.1667, 0.1148], ["Si", 0.6667, 0.5, 0.1148], ["Si", 0.8333, 0.8333, 0.1148], ["Si", 0.6667, 1.0, 0.1148], ["Si", 0.8333, 0.3333, 0.1148], ["Si", 0.0, 0.6667, 0.1148], ["Si", 0.0, 0.1667, 0.1148], ["C", 0.1667, 0.6667, 0.1292], ["C", 0.3333, 0.0, 0.1292], ["C", 0.1667, 0.1667, 0.1292], ["C", 0.3333, 0.5, 0.1292], ["C", 0.5, 0.8333, 0.1292], ["C", 0.5, 0.3333, 0.1292], ["C", 0.6667, 0.6667, 0.1292], ["C", 0.8333, 0.0, 0.1292], ["C", 0.6667, 0.1667, 0.1292], ["C", 0.8333, 0.5, 0.1292], ["C", 0.0, 0.8333, 0.1292], ["C", 0.0, 0.3333, 0.1292], ["Si", 0.1667, 0.6667, 0.1723], ["Si", 0.3333, 0.0, 0.1723], ["Si", 0.1667, 0.1667, 0.1723], ["Si", 0.3333, 0.5, 0.1723], ["Si", 0.5, 0.8333, 0.1723], ["Si", 0.5, 0.3333, 0.1723], ["Si", 0.6667, 0.6667, 0.1723], ["Si", 0.8333, 0.0, 0.1723], ["Si", 0.6667, 0.1667, 0.1723], ["Si", 0.8333, 0.5, 0.1723], ["Si", 0.0, 0.8333, 0.1723], ["Si", 0.0, 0.3333, 0.1723], ["C", 1.0, 0.5, 0.1865], ["C", 0.1667, 0.8333, 0.1865], ["C", 0.0, 0.0, 0.1865], ["C", 0.1667, 0.3333, 0.1865], ["C", 0.3333, 0.6667, 0.1865], ["C", 0.3333, 0.1667, 0.1865], ["C", 0.5, 0.5, 0.1865], ["C", 0.6667, 0.8333, 0.1865], ["C", 0.5, 1.0, 0.1865], ["C", 0.6667, 0.3333, 0.1865], ["C", 0.8333, 0.6667, 0.1865], ["C", 0.8333, 0.1667, 0.1865], ["Si", 1.0, 0.5, 0.2297], ["Si", 0.1667, 0.8333, 0.2297], ["Si", 0.0, 0.0, 0.2297], ["Si", 0.1667, 0.3333, 0.2297], ["Si", 0.3333, 0.6667, 0.2297], ["Si", 0.3333, 0.1667, 0.2297], ["Si", 0.5, 0.5, 0.2297], ["Si", 0.6667, 0.8333, 0.2297], ["Si", 0.5, 1.0, 0.2297], ["Si", 0.6667, 0.3333, 0.2297], ["Si", 0.8333, 0.6667, 0.2297], ["Si", 0.8333, 0.1667, 0.2297], ["C", 0.1667, 0.6667, 0.2441], ["C", 0.3333, 0.0, 0.2441], ["C", 0.1667, 0.1667, 0.2441], ["C", 0.3333, 0.5, 0.2441], ["C", 0.5, 0.8333, 0.2441], ["C", 0.5, 0.3333, 0.2441], ["C", 0.6667, 0.6667, 0.2441], ["C", 0.8333, 0.0, 0.2441], ["C", 0.6667, 0.1667, 0.2441], ["C", 0.8333, 0.5, 0.2441], ["C", 0.0, 0.8333, 0.2441], ["C", 0.0, 0.3333, 0.2441], ["H", 0.1667, 0.6667, 0.2685], ["H", 0.3333, 0.0, 0.2685], ["H", 0.1667, 0.1667, 0.2685], ["H", 0.3333, 0.5, 0.2685], ["H", 0.5, 0.8333, 0.2685], ["H", 0.5, 0.3333, 0.2685], ["H", 0.6667, 0.6667, 0.2685], ["H", 0.8333, 0.0, 0.2685], ["H", 0.6667, 0.1667, 0.2685], ["H", 0.8333, 0.5, 0.2685], ["H", 0.0, 0.8333, 0.2685], ["H", 0.0, 0.3333, 0.2685], ["O", 0.7841, 0.1314, 0.8473], ["O", 0.8261, 0.1145, 0.9076], ["Zr", 0.9109, 0.2733, 0.8102], ["Zr", 0.519, 0.3364, 0.691], ["O", 0.9727, 0.555, 0.7314], ["Zr", 0.4801, 0.8829, 0.8624], ["O", 0.1435, 0.3431, 0.9611], ["O", 0.5487, 0.7914, 0.9079], ["O", 0.1162, 0.0688, 0.8761], ["O", 0.7921, 0.6118, 0.7875], ["O", 0.4212, 0.0528, 0.786], ["O", 0.2835, 0.456, 0.7645], ["O", 0.8458, 0.8639, 0.7729], ["O", 0.6858, 0.3535, 0.6622], ["Zr", 0.4642, 0.6379, 0.6949], ["O", 0.9766, 0.4839, 0.9622], ["O", 0.649, 0.8097, 0.6622], ["O", 0.5038, 0.5006, 0.6617], ["O", 0.9917, 0.0109, 0.6633], ["O", 0.3608, 0.3251, 0.8413], ["Zr", 0.2759, 0.4273, 0.8122], ["Zr", 0.5198, 0.3809, 0.9345], ["O", 0.6508, 0.0858, 0.7418], ["Zr", 0.9594, 0.7208, 0.7572], ["Zr", 0.8958, 0.5685, 0.9268], ["O", 0.6071, 0.7941, 0.8508], ["O", 0.9142, 0.4203, 0.8485], ["O", 0.9082, 0.9268, 0.832], ["Zr", 0.4275, 0.1921, 0.8216], ["O", 0.6952, 0.3652, 0.7198], ["Zr", 0.6499, 0.986, 0.9344], ["O", 0.3451, 0.1825, 0.9627], ["O", 0.4303, 0.1977, 0.7272], ["O", 0.5136, 0.007, 0.9629], ["O", 0.8274, 0.6847, 0.6618], ["Zr", 0.0251, 0.0428, 0.7949], ["Zr", 0.8018, 0.5081, 0.8246], ["O", 0.4969, 0.9998, 0.6631], ["O", 0.0262, 0.6943, 0.8314], ["O", 0.2139, 0.9877, 0.8327], ["Zr", 0.8268, 0.839, 0.6909], ["O", 0.8156, 0.36, 0.9101], ["Zr", 0.6612, 0.6941, 0.8856], ["Zr", 0.0187, 0.8533, 0.8599], ["O", 0.3135, 0.6437, 0.7207], ["O", 0.6082, 0.8621, 0.7889], ["Zr", 0.1496, 0.5338, 0.7487], ["O", 0.016, 0.3509, 0.719], ["Zr", 0.8788, 0.4039, 0.6968], ["O", 0.3063, 0.7682, 0.8317], ["O", 0.3042, 0.7558, 0.8889], ["O", 0.6962, 0.5426, 0.9108], ["Zr", 0.6947, 0.2249, 0.8725], ["Zr", 0.33, 0.6237, 0.9195], ["Zr", 0.932, 0.0844, 0.871], ["O", 0.672, 0.8488, 0.9633], ["Zr", 0.2732, 0.3025, 0.881], ["O", 0.4863, 0.5696, 0.8082], ["Zr", 0.3426, 0.3086, 0.7513], ["O", 0.1692, 0.1915, 0.7265], ["O", 0.8515, 0.6643, 0.9622], ["O", 0.4853, 0.5006, 0.9643], ["O", 0.7675, 0.3299, 0.7922], ["O", 0.2381, 0.4934, 0.855], ["O", 0.1703, 0.8443, 0.6621], ["O", 0.1747, 0.3329, 0.6622], ["O", 0.1091, 0.5219, 0.9098], ["O", 0.9324, 0.7845, 0.7187], ["O", 0.6401, 0.7737, 0.7201], ["Sn", 0.2466, 0.868, 0.8004], ["O", 0.872, 0.0238, 0.7145], ["O", 0.5617, 0.0432, 0.8978], ["O", 0.9987, 0.518, 0.6619], ["O", 0.8238, 0.1652, 0.9634], ["O", 0.0539, 0.2155, 0.8316], ["O", 0.9023, 0.1306, 0.7785], ["O", 0.0923, 0.4535, 0.7972], ["O", 0.5099, 0.3252, 0.7841], ["O", 0.1667, 0.8317, 0.9628], ["O", 0.6566, 0.3506, 0.9626], ["O", 0.6276, 0.3421, 0.847], ["Zr", 0.6803, 0.743, 0.8083], ["Zr", 0.0416, 0.1978, 0.6956], ["O", 0.5056, 0.0708, 0.8444], ["O", 0.418, 0.4998, 0.9046], ["O", 0.7535, 0.6497, 0.8483], ["O", 0.8541, 0.8684, 0.8902], ["Zr", 0.7244, 0.9527, 0.7514], ["Sn", 0.1774, 0.9976, 0.9352], ["Sn", 0.3279, 0.9073, 0.6946], ["O", 0.0796, 0.2694, 0.8965], ["O", 0.4627, 0.4615, 0.7171], ["O", 0.3368, 0.6731, 0.9626], ["O", 0.2353, 0.2164, 0.7919], ["Zr", 0.5984, 0.2247, 0.7571], ["O", 0.3466, 0.6704, 0.6616], ["O", 0.1052, 0.915, 0.7772], ["O", 0.8606, 0.2085, 0.6658], ["Zr", 0.9771, 0.313, 0.9304], ["O", 0.3622, 0.1854, 0.663], ["Zr", 0.1294, 0.6023, 0.8607], ["O", 0.1607, 0.7141, 0.769], ["O", 0.3974, 0.2414, 0.903], ["O", 0.0185, 0.0089, 0.9622], ["O", 0.0084, 0.7, 0.8913]]}, "structure_after_r2scan": {"lattice_angstrom": [[9.228, 5.328, 0.0], [-9.228, 5.328, 0.0], [0.0, 0.0, 43.846]], "sites_fractional": [["Si", 0.0044, 0.504, 0.6259], ["Si", 0.1703, 0.8355, 0.626], ["Si", 0.0015, 0.9994, 0.6258], ["Si", 0.1711, 0.3346, 0.6266], ["Si", 0.3385, 0.6689, 0.6263], ["Si", 0.3396, 0.1679, 0.6261], ["Si", 0.5043, 0.4993, 0.6254], ["Si", 0.6657, 0.8301, 0.6257], ["Si", 0.503, 0.0018, 0.6267], ["Si", 0.674, 0.3372, 0.6252], ["Si", 0.836, 0.6684, 0.6246], ["Si", 0.8397, 0.1725, 0.6284], ["C", 0.1701, 0.6672, 0.6111], ["C", 0.3351, 0.0002, 0.6105], ["C", 0.1687, 0.1652, 0.6115], ["C", 0.3357, 0.4998, 0.6114], ["C", 0.5013, 0.8338, 0.6107], ["C", 0.504, 0.3331, 0.6105], ["C", 0.6664, 0.6647, 0.6097], ["C", 0.833, 0.0007, 0.6121], ["C", 0.6703, 0.1671, 0.6119], ["C", 0.8366, 0.5014, 0.6101], ["C", 0.0022, 0.8342, 0.6105], ["C", 0.003, 0.3343, 0.6113], ["Si", 0.1678, 0.6672, 0.5682], ["Si", 0.3342, 0.0007, 0.568], ["Si", 0.1675, 0.1667, 0.5683], ["Si", 0.334, 0.5006, 0.5683], ["Si", 0.5007, 0.8341, 0.568], ["Si", 0.5013, 0.3338, 0.5679], ["Si", 0.6668, 0.6666, 0.5676], ["Si", 0.8335, 0.0009, 0.5686], ["Si", 0.668, 0.167, 0.5685], ["Si", 0.8344, 0.5007, 0.5677], ["Si", 0.0012, 0.8343, 0.5679], ["Si", 0.0009, 0.3339, 0.5684], ["C", 0.1667, 0.5, 0.5534], ["C", 0.3333, 0.8333, 0.5534], ["C", 0.1667, 1.0, 0.5534], ["C", 0.3333, 0.3333, 0.5534], ["C", 0.5, 0.6667, 0.5534], ["C", 0.5, 0.1667, 0.5534], ["C", 0.6667, 0.5, 0.5534], ["C", 0.8333, 0.8333, 0.5534], ["C", 0.6667, 1.0, 0.5534], ["C", 0.8333, 0.3333, 0.5534], ["C", 0.0, 0.6667, 0.5534], ["C", 0.0, 0.1667, 0.5534], ["Si", 0.1667, 0.5, 0.5102], ["Si", 0.3333, 0.8333, 0.5102], ["Si", 0.1667, 1.0, 0.5102], ["Si", 0.3333, 0.3333, 0.5102], ["Si", 0.5, 0.6667, 0.5102], ["Si", 0.5, 0.1667, 0.5102], ["Si", 0.6667, 0.5, 0.5102], ["Si", 0.8333, 0.8333, 0.5102], ["Si", 0.6667, 1.0, 0.5102], ["Si", 0.8333, 0.3333, 0.5102], ["Si", 0.0, 0.6667, 0.5102], ["Si", 0.0, 0.1667, 0.5102], ["C", 0.1667, 0.6667, 0.4958], ["C", 0.3333, 0.0, 0.4958], ["C", 0.1667, 0.1667, 0.4958], ["C", 0.3333, 0.5, 0.4958], ["C", 0.5, 0.8333, 0.4958], ["C", 0.5, 0.3333, 0.4958], ["C", 0.6667, 0.6667, 0.4958], ["C", 0.8333, 0.0, 0.4958], ["C", 0.6667, 0.1667, 0.4958], ["C", 0.8333, 0.5, 0.4958], ["C", 0.0, 0.8333, 0.4958], ["C", 0.0, 0.3333, 0.4958], ["Si", 0.1667, 0.6667, 0.4527], ["Si", 0.3333, 0.0, 0.4527], ["Si", 0.1667, 0.1667, 0.4527], ["Si", 0.3333, 0.5, 0.4527], ["Si", 0.5, 0.8333, 0.4527], ["Si", 0.5, 0.3333, 0.4527], ["Si", 0.6667, 0.6667, 0.4527], ["Si", 0.8333, 0.0, 0.4527], ["Si", 0.6667, 0.1667, 0.4527], ["Si", 0.8333, 0.5, 0.4527], ["Si", 0.0, 0.8333, 0.4527], ["Si", 0.0, 0.3333, 0.4527], ["C", 1.0, 0.5, 0.4385], ["C", 0.1667, 0.8333, 0.4385], ["C", 0.0, 0.0, 0.4385], ["C", 0.1667, 0.3333, 0.4385], ["C", 0.3333, 0.6667, 0.4385], ["C", 0.3333, 0.1667, 0.4385], ["C", 0.5, 0.5, 0.4385], ["C", 0.6667, 0.8333, 0.4385], ["C", 0.5, 1.0, 0.4385], ["C", 0.6667, 0.3333, 0.4385], ["C", 0.8333, 0.6667, 0.4385], ["C", 0.8333, 0.1667, 0.4385], ["Si", 1.0, 0.5, 0.3953], ["Si", 0.1667, 0.8333, 0.3953], ["Si", 0.0, 0.0, 0.3953], ["Si", 0.1667, 0.3333, 0.3953], ["Si", 0.3333, 0.6667, 0.3953], ["Si", 0.3333, 0.1667, 0.3953], ["Si", 0.5, 0.5, 0.3953], ["Si", 0.6667, 0.8333, 0.3953], ["Si", 0.5, 1.0, 0.3953], ["Si", 0.6667, 0.3333, 0.3953], ["Si", 0.8333, 0.6667, 0.3953], ["Si", 0.8333, 0.1667, 0.3953], ["C", 0.1667, 0.6667, 0.3809], ["C", 0.3333, 0.0, 0.3809], ["C", 0.1667, 0.1667, 0.3809], ["C", 0.3333, 0.5, 0.3809], ["C", 0.5, 0.8333, 0.3809], ["C", 0.5, 0.3333, 0.3809], ["C", 0.6667, 0.6667, 0.3809], ["C", 0.8333, 0.0, 0.3809], ["C", 0.6667, 0.1667, 0.3809], ["C", 0.8333, 0.5, 0.3809], ["C", 0.0, 0.8333, 0.3809], ["C", 0.0, 0.3333, 0.3809], ["H", 0.1667, 0.6667, 0.3565], ["H", 0.3333, 0.0, 0.3565], ["H", 0.1667, 0.1667, 0.3565], ["H", 0.3333, 0.5, 0.3565], ["H", 0.5, 0.8333, 0.3565], ["H", 0.5, 0.3333, 0.3565], ["H", 0.6667, 0.6667, 0.3565], ["H", 0.8333, 0.0, 0.3565], ["H", 0.6667, 0.1667, 0.3565], ["H", 0.8333, 0.5, 0.3565], ["H", 0.0, 0.8333, 0.3565], ["H", 0.0, 0.3333, 0.3565], ["Si", 0.9944, 0.4963, 0.9984], ["Si", 0.1654, 0.8415, 0.9965], ["Si", 0.9997, 0.0033, 0.9988], ["Si", 0.1628, 0.3363, 0.9986], ["Si", 0.3317, 0.6708, 0.0003], ["Si", 0.3319, 0.1687, 0.0015], ["Si", 0.4948, 0.5024, 0.0006], ["Si", 0.6653, 0.8325, 0.0007], ["Si", 0.4989, 0.0014, 0.0003], ["Si", 0.6627, 0.3365, 0.9992], ["Si", 0.8339, 0.667, 0.9986], ["Si", 0.8277, 0.1642, 0.0012], ["C", 0.1613, 0.6689, 0.0119], ["C", 0.3313, 0.0005, 0.0141], ["C", 0.1647, 0.1696, 0.014], ["C", 0.3286, 0.5018, 0.0144], ["C", 0.4984, 0.8343, 0.015], ["C", 0.4975, 0.3358, 0.0147], ["C", 0.6657, 0.6655, 0.0139], ["C", 0.8323, 0.9997, 0.0146], ["C", 0.6636, 0.1696, 0.0144], ["C", 0.8312, 0.4995, 0.0139], ["C", 0.9984, 0.8355, 0.0132], ["C", 0.9959, 0.3323, 0.0142], ["Si", 0.1653, 0.6676, 0.0562], ["Si", 0.3328, 0.9995, 0.0571], ["Si", 0.1662, 0.1676, 0.057], ["Si", 0.3324, 0.5002, 0.0572], ["Si", 0.5, 0.8336, 0.0575], ["Si", 0.5001, 0.334, 0.0574], ["Si", 0.6671, 0.6666, 0.057], ["Si", 0.8339, 0.0, 0.0573], ["Si", 0.6664, 0.1678, 0.0573], ["Si", 0.8333, 0.4999, 0.0569], ["Si", 0.0002, 0.8339, 0.0565], ["Si", 0.9997, 0.3336, 0.0571], ["C", 0.1667, 0.5, 0.0717], ["C", 0.3333, 0.8333, 0.0717], ["C", 0.1667, 1.0, 0.0717], ["C", 0.3333, 0.3333, 0.0717], ["C", 0.5, 0.6667, 0.0717], ["C", 0.5, 0.1667, 0.0717], ["C", 0.6667, 0.5, 0.0717], ["C", 0.8333, 0.8333, 0.0717], ["C", 0.6667, 1.0, 0.0717], ["C", 0.8333, 0.3333, 0.0717], ["C", 0.0, 0.6667, 0.0717], ["C", 0.0, 0.1667, 0.0717], ["Si", 0.1667, 0.5, 0.1148], ["Si", 0.3333, 0.8333, 0.1148], ["Si", 0.1667, 1.0, 0.1148], ["Si", 0.3333, 0.3333, 0.1148], ["Si", 0.5, 0.6667, 0.1148], ["Si", 0.5, 0.1667, 0.1148], ["Si", 0.6667, 0.5, 0.1148], ["Si", 0.8333, 0.8333, 0.1148], ["Si", 0.6667, 1.0, 0.1148], ["Si", 0.8333, 0.3333, 0.1148], ["Si", 0.0, 0.6667, 0.1148], ["Si", 0.0, 0.1667, 0.1148], ["C", 0.1667, 0.6667, 0.1292], ["C", 0.3333, 0.0, 0.1292], ["C", 0.1667, 0.1667, 0.1292], ["C", 0.3333, 0.5, 0.1292], ["C", 0.5, 0.8333, 0.1292], ["C", 0.5, 0.3333, 0.1292], ["C", 0.6667, 0.6667, 0.1292], ["C", 0.8333, 0.0, 0.1292], ["C", 0.6667, 0.1667, 0.1292], ["C", 0.8333, 0.5, 0.1292], ["C", 0.0, 0.8333, 0.1292], ["C", 0.0, 0.3333, 0.1292], ["Si", 0.1667, 0.6667, 0.1723], ["Si", 0.3333, 0.0, 0.1723], ["Si", 0.1667, 0.1667, 0.1723], ["Si", 0.3333, 0.5, 0.1723], ["Si", 0.5, 0.8333, 0.1723], ["Si", 0.5, 0.3333, 0.1723], ["Si", 0.6667, 0.6667, 0.1723], ["Si", 0.8333, 0.0, 0.1723], ["Si", 0.6667, 0.1667, 0.1723], ["Si", 0.8333, 0.5, 0.1723], ["Si", 0.0, 0.8333, 0.1723], ["Si", 0.0, 0.3333, 0.1723], ["C", 1.0, 0.5, 0.1865], ["C", 0.1667, 0.8333, 0.1865], ["C", 0.0, 0.0, 0.1865], ["C", 0.1667, 0.3333, 0.1865], ["C", 0.3333, 0.6667, 0.1865], ["C", 0.3333, 0.1667, 0.1865], ["C", 0.5, 0.5, 0.1865], ["C", 0.6667, 0.8333, 0.1865], ["C", 0.5, 1.0, 0.1865], ["C", 0.6667, 0.3333, 0.1865], ["C", 0.8333, 0.6667, 0.1865], ["C", 0.8333, 0.1667, 0.1865], ["Si", 1.0, 0.5, 0.2297], ["Si", 0.1667, 0.8333, 0.2297], ["Si", 0.0, 0.0, 0.2297], ["Si", 0.1667, 0.3333, 0.2297], ["Si", 0.3333, 0.6667, 0.2297], ["Si", 0.3333, 0.1667, 0.2297], ["Si", 0.5, 0.5, 0.2297], ["Si", 0.6667, 0.8333, 0.2297], ["Si", 0.5, 1.0, 0.2297], ["Si", 0.6667, 0.3333, 0.2297], ["Si", 0.8333, 0.6667, 0.2297], ["Si", 0.8333, 0.1667, 0.2297], ["C", 0.1667, 0.6667, 0.2441], ["C", 0.3333, 0.0, 0.2441], ["C", 0.1667, 0.1667, 0.2441], ["C", 0.3333, 0.5, 0.2441], ["C", 0.5, 0.8333, 0.2441], ["C", 0.5, 0.3333, 0.2441], ["C", 0.6667, 0.6667, 0.2441], ["C", 0.8333, 0.0, 0.2441], ["C", 0.6667, 0.1667, 0.2441], ["C", 0.8333, 0.5, 0.2441], ["C", 0.0, 0.8333, 0.2441], ["C", 0.0, 0.3333, 0.2441], ["H", 0.1667, 0.6667, 0.2685], ["H", 0.3333, 0.0, 0.2685], ["H", 0.1667, 0.1667, 0.2685], ["H", 0.3333, 0.5, 0.2685], ["H", 0.5, 0.8333, 0.2685], ["H", 0.5, 0.3333, 0.2685], ["H", 0.6667, 0.6667, 0.2685], ["H", 0.8333, 0.0, 0.2685], ["H", 0.6667, 0.1667, 0.2685], ["H", 0.8333, 0.5, 0.2685], ["H", 0.0, 0.8333, 0.2685], ["H", 0.0, 0.3333, 0.2685], ["O", 0.7653, 0.0728, 0.8497], ["O", 0.8056, 0.087, 0.9073], ["Zr", 0.901, 0.2221, 0.8139], ["Zr", 0.5145, 0.3041, 0.6923], ["O", 0.9692, 0.5228, 0.7311], ["Zr", 0.4637, 0.843, 0.8647], ["O", 0.1502, 0.344, 0.9614], ["O", 0.5349, 0.7619, 0.9089], ["O", 0.0926, 0.9584, 0.8913], ["O", 0.7837, 0.5598, 0.7889], ["O", 0.4052, 0.0098, 0.7883], ["O", 0.2834, 0.4193, 0.7652], ["O", 0.8418, 0.8155, 0.7768], ["O", 0.685, 0.344, 0.6625], ["Zr", 0.4534, 0.603, 0.697], ["O", 0.976, 0.4724, 0.9607], ["O", 0.6544, 0.8052, 0.6622], ["O", 0.5035, 0.4883, 0.6626], ["O", 0.9873, 0.9942, 0.6632], ["O", 0.3407, 0.2757, 0.8461], ["Zr", 0.2773, 0.3874, 0.8115], ["Zr", 0.4864, 0.3544, 0.9355], ["O", 0.6487, 0.0441, 0.7469], ["Zr", 0.9424, 0.6741, 0.7573], ["Zr", 0.854, 0.5241, 0.9299], ["O", 0.5829, 0.7449, 0.8511], ["O", 0.905, 0.3699, 0.8506], ["O", 0.8977, 0.8885, 0.8368], ["Zr", 0.4146, 0.1515, 0.8242], ["O", 0.6888, 0.3191, 0.7209], ["Zr", 0.6353, 0.9641, 0.9364], ["O", 0.3347, 0.1739, 0.964], ["O", 0.4259, 0.161, 0.7283], ["O", 0.5089, 0.0017, 0.9635], ["O", 0.8301, 0.6739, 0.6608], ["Zr", 0.0263, 0.9841, 0.799], ["Zr", 0.7907, 0.4582, 0.826], ["O", 0.4962, 0.9985, 0.6632], ["O", 0.0103, 0.6424, 0.8338], ["O", 0.1739, 0.9397, 0.8314], ["Zr", 0.8189, 0.8144, 0.6908], ["O", 0.813, 0.326, 0.9114], ["Zr", 0.63, 0.6458, 0.8856], ["Zr", 0.9833, 0.7832, 0.8636], ["O", 0.2923, 0.5868, 0.7212], ["O", 0.5971, 0.8079, 0.7886], ["Zr", 0.1338, 0.4851, 0.7508], ["O", 0.9987, 0.3103, 0.7204], ["Zr", 0.8731, 0.3755, 0.6963], ["O", 0.2902, 0.732, 0.8343], ["O", 0.2838, 0.712, 0.8914], ["O", 0.6638, 0.4905, 0.9098], ["Zr", 0.6892, 0.1826, 0.8747], ["Zr", 0.327, 0.5984, 0.9235], ["Zr", 0.9082, 0.0261, 0.8755], ["O", 0.6643, 0.8327, 0.964], ["Zr", 0.2342, 0.3019, 0.8798], ["O", 0.4873, 0.5186, 0.8093], ["Zr", 0.333, 0.2657, 0.7518], ["O", 0.171, 0.1655, 0.724], ["O", 0.8442, 0.6559, 0.9618], ["O", 0.4772, 0.4959, 0.9633], ["O", 0.762, 0.279, 0.7952], ["O", 0.243, 0.4678, 0.8523], ["O", 0.1721, 0.8361, 0.6623], ["O", 0.1698, 0.3238, 0.6633], ["O", 0.127, 0.4466, 0.9046], ["O", 0.881, 0.7202, 0.7204], ["O", 0.6283, 0.7461, 0.7201], ["Sn", 0.2323, 0.825, 0.8013], ["O", 0.8764, 0.9939, 0.717], ["O", 0.54, 0.009, 0.8996], ["O", 0.9961, 0.5025, 0.6626], ["O", 0.8158, 0.1497, 0.9639], ["O", 0.0531, 0.1814, 0.8453], ["O", 0.9029, 0.0783, 0.7847], ["O", 0.0827, 0.3934, 0.7984], ["O", 0.5005, 0.2787, 0.7866], ["O", 0.1699, 0.8667, 0.9592], ["O", 0.6521, 0.3493, 0.9617], ["O", 0.6178, 0.2994, 0.8494], ["Zr", 0.6723, 0.6995, 0.8101], ["Zr", 0.0363, 0.1715, 0.6952], ["O", 0.488, 0.0277, 0.8462], ["O", 0.4111, 0.475, 0.9039], ["O", 0.7487, 0.6099, 0.8505], ["O", 0.8201, 0.8143, 0.8937], ["Zr", 0.7283, 0.915, 0.7541], ["Sn", 0.1655, 0.0273, 0.9342], ["Sn", 0.3288, 0.8576, 0.6922], ["O", 0.0616, 0.1724, 0.9073], ["O", 0.4591, 0.4264, 0.7185], ["O", 0.3329, 0.678, 0.9633], ["O", 0.2207, 0.1767, 0.7933], ["Zr", 0.5905, 0.182, 0.7587], ["O", 0.3503, 0.6734, 0.6634], ["O", 0.1005, 0.8724, 0.7741], ["O", 0.8568, 0.1917, 0.6657], ["Zr", 0.9691, 0.2783, 0.9315], ["O", 0.3567, 0.1765, 0.6628], ["Zr", 0.1179, 0.5608, 0.8621], ["O", 0.1416, 0.6587, 0.7729], ["O", 0.325, 0.1998, 0.9091], ["O", 0.0092, 0.0156, 0.9614], ["O", 0.9862, 0.6324, 0.8939]]}, "definitions": "The barrier for holes is the channel's valence edge less the insulator's, and that for electrons is the insulator's conduction edge less the channel's. By our own rule, the glass's valence edge passes over one filled level for every 20 anions, which in oxides usually puts it 0.2 to 0.7 eV under the highest, and with nitrogen can put it further. Its conduction edge passes over up to as many empty levels that are spread over fewer than ten atoms.", "run_times": ["r²SCAN and HSE06 on the channel's crystal (8 atoms): 8 s on 16 vCPUs (Intel Xeon).", "melt, quench and vibrations of the glass with PET-MAD, 6 runs (99 atoms): 1,696 to 2,419 s each on 4 vCPUs (AMD EPYC).", "r²SCAN relaxation of the glass in the DFT code, 6 runs (99 atoms): 115 to 508 s each on 16 vCPUs (AMD EPYC, Intel Xeon).", "levels of the glass in the DFT code, once with HSE06 and twice with dielectric-dependent PBE0, 6 runs (99 atoms): 220 to 436 s each on 16 vCPUs (AMD EPYC, Intel Xeon).", "melt and quench of the insulator on the channel with PET-MAD, 10 runs (273 atoms): 1,148 to 1,526 s each on 16 vCPUs (AMD EPYC).", "r²SCAN relaxation of the stack in the DFT code, 10 runs (369 atoms): 301 to 759 s each on 16 vCPUs (Intel Xeon)."]}